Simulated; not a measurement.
{"film": "Ir", "face": "Ir(111)", "precursor": "IrF6", "co_reactants": ["(CH3)3CNH2"], "about": "A calculated cycle of thermal atomic layer deposition (ALD), in growth on one face of the film itself, so it says nothing of nucleation on another material. Its values are calculated, and use a measurement only where they say so. The precursor and the process may never have been tried, and volatility wasn't calculated. * marks an adsorbed species, (g) a gas and (s) a solid. Formulas show which atoms are joined, and no multiple bonds.", "caveat": "In rev-vdW-DF2's tests of this slab with Cl, CO and an adatom, a finer k-mesh than the energies' moved an energy of adsorption by up to 0.02 eV (1.0%), a wider cell (where the site was the same) by 0.05 eV (2.3%), and more held layers by 0.06 eV (2.9%), where the percentages are of those energies' mean size.", "series": ["Thermal ALD on Ir(111) with (CH3)3CNH2, in which the metal's precursor changes", "Thermal ALD on Ir(111) from IrF6, in which the co-reactant changes", "Thermal ALD from IrF6 and (CH3)3CNH2, in which the film or its face changes"], "conditions": "IrF6 at 10 Pa for 2 s, then (CH3)3CNH2 at 100 Pa for 10 s, each followed by 5 s in vacuum.", "method": {"slab": "The slab was cut from the crystal at rev-vdW-DF2's lattice (a = 3.859 Å), and is 11.1 Å thick, with its lowest 67% of atoms held.", "dft": "Plane-wave PAW DFT in our DFT code. Each adsorbed fragment and each step was calculated alone on a slab about 11 to 14 Å wide. Learned potentials proposed poses and paths, and rev-vdW-DF2 gave the structures and the adsorbates' harmonic vibrations. r²SCAN+rVV10, optB88-vdW and RPBE are single points on those. optB88-vdW is close kin to rev-vdW-DF2, so their agreement shows little. RPBE has no dispersion, and can leave a molecule unbound on those structures, which acts as a false barrier to its landing, so its kinetics means little for bulky precursors.", "network": "The steps were listed by rule: the loss of each ligand, the scissions of small fragments, chosen transfers of H and of ligands, and the ways to volatile products. A step outside that list may be faster. A metal complex or silane that any of our cycles doses is taken only in the pose in which it lands, even where a step makes it on the face. Some have a form that is lower by 0.2 to about 2 eV, so such a step can be far too slow. A larger ligand breaks down only by the one or two routes that a rough search with the learned potential PET-MAD found easiest, and takes H in one order. That choice matters: for one Ru precursor, adding other cycles' carbon fragments cut the growth 7 to 600 times, and the precursor's own deposition thousands of times.", "rates": "Harmonic transition-state theory, on the adsorbates' own modes less a saddle's lowest, with those under 50 cm⁻¹ raised to that, and ideal gases with their full entropy. There's no tunnelling, and equivalent paths count once. Diffusion and a molecule's landing in its adsorbed state are assumed to have no barrier. An atom joins or leaves a solid, with no barrier, as a bare adatom. On a flat face a lone one usually lies well above the solid, so the last ligand may leave more easily at a real step or island. A metal atom can also do so with one of the face's O, as at a kink, and in a further run with one halogen. Either can give etching, which may or may not be real. Where DFT's layers of a compound film's own elements, or of Al or Zn, gather into islands, atoms also pass straight between those and the solids, which can speed etching as well as growth, though a step's values are a lone adatom's. Other atoms first have to leave theirs.", "simulation": "Our own mean-field rate equations, with 15 sites a nm² and nothing fitted to measurements, ran from the clean face for up to 100 cycles. Residues can go on building up for thousands, so even a growth that isn't marked as still changing may later fall, or stop. By-products never return, one with a metal, Si or B but no C or H leaves no faster than its vapour pressure in that functional allows (where it isn't also a reactant, and the calculated solids and 100 Pa of O2 can make it up; RPBE's is often many powers of ten above the others', and can give false etching), and the face keeps its structure. In a cycle, residues stay on top and block the face, and a solid that their chemical potentials favour is only noted. The precursor was also run by itself, on the steps that all its cycles on this face share, and once more with its metal's carbides, nitrides, oxides and phosphides free to grow and one atomic layer of the film within reach. Any carbon of its own can also become graphite, with no barrier, in a third such run, and in no other. In those three its own O, and its N except on a nitride, are crowded as its other fragments are. No other solid has a surface of its own, so the model can miss the growth of an oxide that ends a real window. The cycles ended sooner only where they repeated exactly, or were very slow to integrate. Any others are marked as still changing if their deposit varied by over 5% plus 0.005 atoms a nm² in the last 30, unless they swing. A swing's mean can depend on the time steps. Bare foreign adatoms that are under 1e-20 a site name no solid, unless the face also holds islands of them, or bare carbon chains.", "crowding": "A fragment's binding weakens as in DFT's layers of it, or of one with the same two or more atoms other than H, and steeply beyond the densest, which a small cell can make too sharp for a large ligand. Any other, and NH3, is raised by the layer's spreading pressure times its van der Waals footprint, and if it's volatile by at most its binding. Any attraction in DFT's layers is left out, unless single atoms gather into islands. A gas with a calculated vapour pressure counts as volatile above 1e-4 Pa, a sharp switch that can itself start or stop the growth. Only this cycle's own layers lend their curves, so another cycle on this face may crowd the same fragment differently. A molecule that may lie on top of the layer takes almost no room, so one that evaporates slowly can pile up past a layer. A metal complex's saddle is raised as its reactants are, and any other by the mean of its two sides. There are no hydrogen bonds between unlike species, so NH3 and H2O are hindered too much. In 5678 of our rev-vdW-DF2 calculations of a fragment or a saddle in a layer of another, made after this rule was chosen, the mean rise was 0.52 eV, and 0.80 eV by this rule, whose mean error was 0.50 eV (77% of the rises' mean size). 40% of those layers were of O, CO, Cl or F, and 75% on pure metals. A full layer can jam, since a step's products need their whole size in it, which can give a false lack of growth. Growth can be very sensitive to those sizes: making one residue 7% smaller cut one cycle's a hundredfold, and giving fragments that differ only in H their own sizes, in place of one, moved some onsets by over 200 K, in several functionals alike. The model also assumes that H crowds only H, that bare metal atoms crowd only each other, that a co-reactant's own O, N, halogen, Si, B, Al or Zn species crowd only each other (but for O beside a halide or oxide precursor), and that all the rest crowd each other. In DFT's layers those groups do crowd each other. The assumption stands in for a real layer's defects and for reactions on top of it, so the groups' amounts can add up to more than a real face holds. One further run has a single group. Where a layer was calculated in two cells, and its lone fragment binds more strongly in the wider one than in the narrower, that gain is left out, as is any smaller repulsion."}, "checks_against_measurements": ["This model missed our pass mark against published processes (70% of each outcome right, and temperatures within 50 K, better than guessing their median and 75% in order). So did an earlier version, whose cases guided its changes. It ran at its own doses, on flat faces, and is fitted to no case, but wasn't built blind to any. Growth counted, self-limited or not, at any temperature that the paper tried, unless one foreign solid stayed favoured. The figures are rev-vdW-DF2's. Its new cases are too few for a pass. Of 6 processes that grew the metal, it grew it in 3, but all of those are just old cases with one more dose. In 6 that grew an oxide or a nitride, it grew no metal, but nothing else either. For 7 precursors, its temperatures of decomposition were a mean 219 K from the published ones (42% of the absolute temperature; +162 K with its sign), or 120 K (23%; +40 K) if their carbon can become graphite, against 85 K for guessing their median. Many of the published ones are only upper bounds, and one is disputed. On the old cases, which are no test of the changes, it grew the metal in 19 of the 24 that did (RPBE in 4, and rev-vdW-DF2 in 2 if every adsorbate crowds every other), and wrongly in 3 of the 11 that didn't. It was off by 78 K (16%; +58 K) in 18 lowest reported temperatures of growth, against 47 K for guessing, and by 267 K (50%; +255 K) in 8 of decomposition, or 126 K (24%; +37 K) with graphite, against 86 K. Temperatures outside 50 to 650 °C count as those ends, and without graphite 9 of the 15 precursors didn't decompose below 650 °C. Most of the processes that grew the metal burn the ligands of Ru, Rh or Ir, and none confirms the model's growth from a chloride, or of a silicide or an aluminide.", "Against the tabulated enthalpies of 26 whole reactions of 12 precursors (halides, carbonyls and RuO₄), for each molecule of precursor, the mean absolute error was 1.57 eV (47% of the mean size) in rev-vdW-DF2, 1.59 (47%) in r²SCAN+rVV10, 1.94 (57%) in optB88-vdW and 1.76 (52%) in RPBE. Every one was too far uphill in every method, so the methods' spread doesn't show this error. VASP repeated three of them in all but RPBE, and was a further 0.05 to 0.36 eV uphill (2% to 13% of the error). In rev-vdW-DF2, 93 differences between them of over 0.3 eV (5.1 on average) were 15% off, and 95% had the right sign. So rev-vdW-DF2 missed our pass mark (0.5 eV and 15%). For 3 that burn two precursors' ligands, the mean absolute error was 5.53 eV (8.9% of the mean size) in rev-vdW-DF2, 4.46 (7.1%) in r²SCAN+rVV10, 5.67 (9.1%) in optB88-vdW and 4.88 (7.8%) in RPBE. So rev-vdW-DF2 missed our pass mark (the same).", "Against 15 barriers of small molecules on Ru, Rh, Ir and NiAl, derived from measurements (three are those of functionals that match molecular beams, one of them RPBE), the mean absolute error was 0.41 eV (46% of the mean size) in rev-vdW-DF2, 0.50 (55%) in r²SCAN+rVV10, 0.35 (39%) in optB88-vdW and 0.16 (18%) in RPBE. On average rev-vdW-DF2 put the 7 from the gas 0.56 eV (77%) too low, the 5 splittings on the surface 0.29 eV (31%) too low and the 3 recombinations 0.28 eV (22%) too high. In rev-vdW-DF2, 29 differences between them of over 0.2 eV (0.87 on average) were 58% off, and 86% had the right sign. So rev-vdW-DF2 missed our pass mark (0.2 eV and 25%, with differences under 50% off and 85% right in sign). RPBE met it. Trends between faces are barely tested. No measured case had a halogen, a precursor or a large ligand, or was on Mo or a silicide.", "Against 9 binding energies of H, O and small molecules on Ru, Rh and Ir, derived from measurements, the mean absolute error was 0.33 eV (29% of the mean size) in rev-vdW-DF2, 0.49 (43%) in r²SCAN+rVV10, 0.33 (29%) in optB88-vdW and 0.29 (25%) in RPBE. In rev-vdW-DF2, all of them were too strong. RPBE's error is mostly that of NH₃ and two alkanes, which it binds too weakly or not at all. In rev-vdW-DF2, 7 differences between them of over 0.2 eV (0.61 on average) were 25% off, and 100% had the right sign. So rev-vdW-DF2 missed our pass mark (0.2 eV and 25%, with differences under 50% off and 85% right in sign). Trends between faces are barely tested. No measured case had a halogen, a precursor or a large ligand, or was on Mo or a compound."], "this_network": {"fragments": 66, "steps": {"with a saddle": 100, "with an estimated top": 2, "dropped, since a fragment of theirs falls apart by itself": 1}, "layers": 12}, "how_steps_are_given": "Each functional's list is the reaction energy and the barrier (electronic, in eV), and log10 of the rate constant per second at 200, 300 and 400 °C. All are for the bare face, and count from reactants that lie apart, so crowding changes them. A rate is the constant times each reactant's coverage, and a landing's is for one site at its dose's pressure. The bonds and the prefactor are rev-vdW-DF2's, and the prefactor goes with the electronic barrier at 300 °C. The lists of fastest steps rank only scissions, chosen transfers and desorption, and not additions or most other reverse steps, which may be faster.", "cycle": {"simulation": "rev-vdW-DF2's at 400 °C", "outcome": "no growth of Ir, with solid IrF3 favoured", "route": "A closed route for one unit of film, which doesn't run at any useful rate. It's pieced together from the commonest steps in any of that simulation's cycles, with a preference for taking up a co-reactant and for ordinary by-products.", "net": {"reaction": "IrF6(g) + (CH3)3CNH2(g) → Ir(s) + CH3CCH(g) + HCN(g) + 6 HF(g)", "electronic energy, and free energy at 200, 300 and 400 °C with each gas at 1 bar, in eV": {"rev-vdW-DF2": [-0.54, -5.24, -6.13, -7.02], "r²SCAN+rVV10": [0.06, -4.63, -5.52, -6.41], "optB88-vdW": [-0.33, -5.02, -5.91, -6.8], "RPBE": [-1.12, -5.81, -6.7, -7.59]}, "agreement": "The functionals agree on the sign at 300 °C, where they differ by up to 1.18 eV, or 19% of its mean size.", "by_other_methods": {"about": "Enthalpy at 298 K, partly from measurement. The gases and the solid's free atoms are in each method, in Gaussians, with rev-vdW-DF2's vibrations. The atoms condense by their elements' measured enthalpies of sublimation (CRC Handbook, 2000), and a compound forms from its elements in rev-vdW-DF2. It has no spin–orbit coupling, whose lowering of a heavy atom would put deposition further downhill. No rate or simulation uses it. Against the tabulated enthalpies of 12 reductions of gaseous halides and oxides by H₂, the mean absolute error was 0.46 eV (20% of the mean size) in ωB97M-V, 0.55 (23%) in ωB97M(2) and 0.35 (15%) in CCSD(T). So ωB97M-V missed our pass mark (0.5 eV and 15%). On the 26 reactions by which the slabs' methods were checked, the mean absolute error was 0.72 eV (21% of the mean size) in ωB97M-V, 0.85 (25%) in ωB97M(2) and 0.32 (9.4%) in CCSD(T). On the 3 that burn ligands, the mean absolute error was 1.68 eV (2.7% of the mean size) in ωB97M-V, 1.68 (2.7%) in ωB97M(2) and 0.32 (2.1%) in CCSD(T) (on the 1 that gave a value). No scored case had Rh or Ir.", "enthalpy_at_25_°C_eV": {"CCSD(T)": -3.31, "ωB97M-V": -2.66, "ωB97M(2)": -2.34}}}, "doses": [{"dose": "IrF6", "sum": "IrF6(g) → Ir(s) + 6 F*", "steps": [{"step": "IrF6(g) → IrF6*", "rev-vdW-DF2": [-2.34, 0.0, 3.7, 3.6, 3.6], "r²SCAN+rVV10": [-2.91, 0.0, 3.7, 3.6, 3.6], "optB88-vdW": [-2.52, 0.0, 3.7, 3.6, 3.6], "RPBE": [-1.21, 0.0, 3.7, 3.6, 3.6]}, {"step": "IrF6* → IrF5* + F*", "rev-vdW-DF2": [-0.72, 0.17, 10.6, 10.9, 11.2], "r²SCAN+rVV10": [-0.82, 0.16, 10.8, 11.1, 11.3], "optB88-vdW": [-0.66, 0.18, 10.5, 10.8, 11.1], "RPBE": [-0.29, 0.47, 7.4, 8.3, 8.9], "bonds_at_the_saddle": "Ir–F 2.58 Å", "log10_prefactor": 12.4}, {"step": "IrF5* → IrF4* + F*", "note": "In DFT further bonds parted beyond its top.", "rev-vdW-DF2": [-0.33, 0.43, 8.4, 9.2, 9.8], "r²SCAN+rVV10": [-0.21, 0.5, 7.7, 8.6, 9.3], "optB88-vdW": [-0.36, 0.43, 8.4, 9.2, 9.8], "RPBE": [-0.42, 0.43, 8.4, 9.2, 9.8], "bonds_at_the_saddle": "Ir–F 2.54 Å", "log10_prefactor": 13.0}, {"step": "IrF4* → IrF3* + F*", "rev-vdW-DF2": [-0.56, 0.3, 9.2, 9.8, 10.1], "r²SCAN+rVV10": [-0.58, 0.27, 9.5, 10.0, 10.4], "optB88-vdW": [-0.51, 0.33, 8.9, 9.5, 9.9], "RPBE": [-0.63, 0.32, 8.9, 9.5, 9.9], "bonds_at_the_saddle": "Ir–F 2.14 Å", "log10_prefactor": 12.4}, {"step": "IrF3* → IrF2* + F*", "rev-vdW-DF2": [0.24, 0.56, 7.6, 8.6, 9.3], "r²SCAN+rVV10": [0.44, 0.71, 5.9, 7.2, 8.2], "optB88-vdW": [0.26, 0.57, 7.5, 8.5, 9.3], "RPBE": [0.02, 0.43, 9.0, 9.8, 10.3], "bonds_at_the_saddle": "Ir–F 2.69 Å", "log10_prefactor": 13.5}, {"step": "IrF2* → IrF* + F*", "rev-vdW-DF2": [-0.33, 0.14, 10.7, 10.9, 11.1], "r²SCAN+rVV10": [-0.38, 0.14, 10.7, 11.0, 11.2], "optB88-vdW": [-0.32, 0.13, 10.8, 11.0, 11.2], "RPBE": [-0.25, 0.22, 9.9, 10.3, 10.6], "bonds_at_the_saddle": "Ir–F 2.04 Å", "log10_prefactor": 12.2}, {"step": "IrF* → Ir* + F*", "rev-vdW-DF2": [1.38, 1.38, -1.9, 0.6, 2.4], "r²SCAN+rVV10": [1.44, 1.44, -2.5, 0.1, 2.0], "optB88-vdW": [1.34, 1.34, -1.3, 1.3, 2.9], "RPBE": [1.51, 1.51, -3.3, -0.6, 1.4], "bonds_at_the_saddle": "Ir–F 2.14 Å", "log10_prefactor": 12.8}, {"step": "Ir* → Ir(s)", "reaction_energy_eV": {"rev-vdW-DF2": -1.83, "r²SCAN+rVV10": -1.93, "optB88-vdW": -1.73, "RPBE": -1.72}}]}, {"dose": "(CH3)3CNH2", "sum": "(CH3)3CNH2(g) + 6 F* → CH3CCH(g) + HCN(g) + 6 HF(g)", "steps": [{"step": "(CH3)3CNH2(g) → (CH3)3CNH2*", "rev-vdW-DF2": [-1.57, 0.0, 5.0, 4.9, 4.9], "r²SCAN+rVV10": [-1.83, 0.0, 5.0, 4.9, 4.9], "optB88-vdW": [-1.62, 0.0, 5.0, 4.9, 4.9], "RPBE": [-0.43, 0.0, 4.1, 3.5, 3.2]}, {"step": "(CH3)3CNH2* → CH3C(CH2)(CH3)NH2* + H*", "rev-vdW-DF2": [-0.23, 0.63, 7.0, 8.0, 8.7], "r²SCAN+rVV10": [-0.35, 0.56, 7.8, 8.6, 9.2], "optB88-vdW": [-0.16, 0.75, 5.7, 6.9, 7.8], "RPBE": [0.06, 0.9, 4.2, 5.7, 6.7], "bonds_at_the_saddle": "C–H 1.48 Å", "log10_prefactor": 13.5}, {"step": "CH3C(CH2)(CH3)NH2* → CH3C(CH)(CH3)NH2* + H*", "rev-vdW-DF2": [-0.25, 0.37, 10.0, 10.5, 10.9], "r²SCAN+rVV10": [-0.32, 0.31, 10.6, 11.0, 11.3], "optB88-vdW": [-0.17, 0.47, 8.9, 9.6, 10.1], "RPBE": [-0.16, 0.46, 8.9, 9.7, 10.2], "bonds_at_the_saddle": "C–H 1.47 Å", "log10_prefactor": 13.7}, {"step": "CH3C(CH)(CH3)NH2* → CH3C(C)(CH3)NH2* + H*", "rev-vdW-DF2": [-0.16, 0.48, 9.4, 10.1, 10.6], "r²SCAN+rVV10": [-0.24, 0.44, 9.9, 10.5, 11.0], "optB88-vdW": [-0.09, 0.55, 8.7, 9.5, 10.1], "RPBE": [-0.1, 0.55, 8.7, 9.5, 10.1], "bonds_at_the_saddle": "C–H 1.50 Å", "log10_prefactor": 14.3}, {"step": "CH3C(C)(CH3)NH2* → CH3C(C)CH3* + NH2*", "rev-vdW-DF2": [-0.23, 0.98, 5.4, 7.0, 8.2], "r²SCAN+rVV10": [-0.32, 1.09, 4.2, 6.0, 7.4], "optB88-vdW": [-0.21, 0.89, 6.3, 7.8, 8.9], "RPBE": [-0.14, 0.89, 6.3, 7.8, 8.9], "bonds_at_the_saddle": "C–N 2.55 Å", "log10_prefactor": 15.6}, {"step": "CH3C(C)CH3* → CH3C(C)CH2* + H*", "rev-vdW-DF2": [-0.01, 0.75, 5.8, 7.0, 7.9], "r²SCAN+rVV10": [-0.07, 0.71, 6.2, 7.3, 8.1], "optB88-vdW": [0.05, 0.85, 4.7, 6.1, 7.1], "RPBE": [0.14, 0.89, 4.3, 5.7, 6.8], "bonds_at_the_saddle": "C–H 1.47 Å", "log10_prefactor": 13.6}, {"step": "CH3C(C)CH2* → CH3C(C)CH* + H*", "rev-vdW-DF2": [0.07, 0.68, 7.1, 8.2, 9.0], "r²SCAN+rVV10": [-0.04, 0.6, 7.9, 8.9, 9.5], "optB88-vdW": [0.15, 0.79, 5.9, 7.2, 8.1], "RPBE": [0.13, 0.74, 6.5, 7.7, 8.5], "bonds_at_the_saddle": "C–H 1.46 Å", "log10_prefactor": 14.2}, {"step": "CH3C(C)CH* → CH3C(C)C* + H*", "rev-vdW-DF2": [0.35, 0.85, 5.3, 6.7, 7.7], "r²SCAN+rVV10": [0.31, 0.83, 5.5, 6.9, 7.8], "optB88-vdW": [0.4, 0.94, 4.4, 5.9, 7.0], "RPBE": [0.4, 0.92, 4.6, 6.1, 7.1], "bonds_at_the_saddle": "C–H 1.54 Å", "log10_prefactor": 14.2}, {"step": "CH3C(C)C* → CH3CC* + C*", "rev-vdW-DF2": [0.09, 1.1, 2.5, 4.4, 5.9], "r²SCAN+rVV10": [-0.06, 1.11, 2.4, 4.4, 5.8], "optB88-vdW": [0.1, 1.1, 2.5, 4.4, 5.9], "RPBE": [0.11, 1.12, 2.3, 4.3, 5.7], "bonds_at_the_saddle": "C–C 2.18 Å", "log10_prefactor": 14.1}, {"step": "NH2* → NH* + H*", "rev-vdW-DF2": [-0.21, 1.04, 3.8, 5.5, 6.6], "r²SCAN+rVV10": [-0.25, 1.05, 3.7, 5.4, 6.6], "optB88-vdW": [-0.19, 1.1, 3.2, 5.0, 6.2], "RPBE": [-0.15, 1.13, 2.9, 4.7, 6.0], "bonds_at_the_saddle": "N–H 1.36 Å", "log10_prefactor": 14.6}, {"step": "NH* → H* + N*", "rev-vdW-DF2": [0.21, 1.19, 2.1, 4.1, 5.5], "r²SCAN+rVV10": [0.14, 1.21, 2.0, 4.0, 5.4], "optB88-vdW": [0.23, 1.24, 1.6, 3.7, 5.1], "RPBE": [0.23, 1.2, 2.1, 4.1, 5.5], "bonds_at_the_saddle": "N–H 1.41 Å", "log10_prefactor": 14.6}, {"step": "CH3CC* + H* → CH3CCH*", "rev-vdW-DF2": [-0.49, 0.76, 5.3, 6.6, 7.6], "r²SCAN+rVV10": [-0.39, 0.85, 4.3, 5.8, 6.9], "optB88-vdW": [-0.54, 0.78, 5.0, 6.4, 7.4], "RPBE": [-0.51, 0.72, 5.7, 7.0, 7.9], "bonds_at_the_saddle": "C–H 1.43 Å", "log10_prefactor": 13.3}, {"step": "CH3CCH* → CH3CCH(g)", "rev-vdW-DF2": [3.05, 3.05, -14.1, -8.6, -4.8], "r²SCAN+rVV10": [3.38, 3.38, -17.7, -11.6, -7.3], "optB88-vdW": [2.91, 2.91, -12.6, -7.4, -3.7], "RPBE": [2.09, 2.09, -3.9, -0.2, 2.4], "log10_prefactor": 18.2}, {"step": "C* + H* → CH*", "rev-vdW-DF2": [-0.47, 0.63, 6.5, 7.6, 8.4], "r²SCAN+rVV10": [-0.37, 0.68, 6.0, 7.2, 8.1], "optB88-vdW": [-0.5, 0.66, 6.2, 7.3, 8.2], "RPBE": [-0.54, 0.62, 6.6, 7.7, 8.5], "bonds_at_the_saddle": "C–H 1.53 Å", "log10_prefactor": 13.2}, {"step": "CH* + N* → HCN*", "rev-vdW-DF2": [0.89, 1.75, -5.2, -1.9, 0.4], "r²SCAN+rVV10": [0.99, 1.85, -6.3, -2.8, -0.4], "optB88-vdW": [0.82, 1.75, -5.2, -2.0, 0.3], "RPBE": [0.8, 1.7, -4.7, -1.5, 0.7], "bonds_at_the_saddle": "C–N 1.71 Å", "log10_prefactor": 13.5}, {"step": "HCN* → HCN(g)", "rev-vdW-DF2": [1.42, 1.42, 2.4, 5.0, 6.7], "r²SCAN+rVV10": [1.67, 1.67, -0.2, 2.8, 4.9], "optB88-vdW": [1.27, 1.27, 3.9, 6.2, 7.8], "RPBE": [0.67, 0.67, 10.3, 11.5, 12.3], "log10_prefactor": 17.4}, {"step": "F* + H* → HF*", "times": "6", "rev-vdW-DF2": [0.08, 0.58, 7.2, 8.2, 8.9], "r²SCAN+rVV10": [0.24, 0.68, 6.2, 7.3, 8.1], "optB88-vdW": [0.11, 0.63, 6.7, 7.8, 8.5], "RPBE": [-0.15, 0.62, 6.9, 7.9, 8.6], "bonds_at_the_saddle": "F–H 1.31 Å", "log10_prefactor": 13.3}, {"step": "HF* → HF(g)", "times": "6", "rev-vdW-DF2": [0.17, 0.17, 11.9, 12.1, 12.2], "r²SCAN+rVV10": [0.22, 0.22, 11.3, 11.6, 11.7], "optB88-vdW": [0.19, 0.19, 11.7, 11.9, 12.0], "RPBE": [0.03, 0.03, 13.0, 13.1, 13.1], "log10_prefactor": 13.5}]}]}, "competing_reactions": {"fastest_steps_of_each_reactant_and_ligand": {"IrF6*": [{"step": "IrF6* → IrF5* + F*", "values": "as above"}, {"step": "IrF6* + H* → IrF5* + HF*", "note": "Its top is the highest of several saddles.", "rev-vdW-DF2": [-0.64, 0.9, 3.7, 5.2, 6.3], "r²SCAN+rVV10": [-0.58, 1.02, 2.3, 4.1, 5.4], "optB88-vdW": [-0.56, 0.95, 3.1, 4.7, 5.9], "RPBE": [-0.44, 1.21, 0.3, 2.5, 4.0], "bonds_at_the_saddle": "Ir–F 2.13 Å, F–H 1.30 Å", "log10_prefactor": 13.1}, {"step": "IrF6* → IrF6(g)", "rev-vdW-DF2": [2.34, 2.34, -8.3, -4.1, -1.2], "r²SCAN+rVV10": [2.91, 2.91, -14.4, -9.1, -5.5], "optB88-vdW": [2.52, 2.52, -10.2, -5.7, -2.6], "RPBE": [1.21, 1.21, 3.7, 5.8, 7.3], "log10_prefactor": 16.5}], "(CH3)3CNH2*": [{"step": "(CH3)3CNH2* → CH3C(CH2)(CH3)NH2* + H*", "values": "as above"}, {"step": "(CH3)3CNH2* → (CH3)3CNH2(g)", "rev-vdW-DF2": [1.57, 1.57, 1.7, 4.4, 6.3], "r²SCAN+rVV10": [1.83, 1.83, -1.1, 2.1, 4.4], "optB88-vdW": [1.62, 1.62, 1.2, 4.0, 6.0], "RPBE": [0.43, 0.43, 13.0, 13.1, 13.1], "log10_prefactor": 18.2}]}, "the_precursor_alone": {"about": "One dose and purge of the precursor on the clean face at 400 °C, in rev-vdW-DF2's simulation.", "gases_given_off_less_taken_up_per_nm2": {"IrF6(g)": -7.8, "IrF4(g)": 7.7, "IrF5(g)": 0.0058}, "left_on_each_nm2": {"F*": 16}, "one_of_its_routes": "IrF6(g) → IrF4(g) + 2 F*", "steps": [{"step": "IrF6(g) → IrF6*", "values": "as above"}, {"step": "IrF6* → IrF5* + F*", "values": "as above"}, {"step": "IrF5* → IrF4* + F*", "values": "as above"}, {"step": "IrF4* → IrF4(g)", "rev-vdW-DF2": [2.69, 2.69, -10.9, -6.0, -2.7], "r²SCAN+rVV10": [2.98, 2.98, -13.9, -8.6, -4.8], "optB88-vdW": [2.75, 2.75, -11.5, -6.6, -3.1], "RPBE": [1.31, 1.31, 3.8, 6.1, 7.7], "log10_prefactor": 17.6}]}, "by_thermodynamics": {"about": "Each reactant's most favourable overall reaction by itself or with the film, whatever its rate, among the calculated solids and this network's gases, by rev-vdW-DF2's free energy at 300 °C.", "IrF6": "none", "(CH3)3CNH2": {"reaction": "(CH3)3CNH2(g) → 5/4 C(s) + 1/2 N2(g) + 11/4 CH4(g)", "electronic energy, and free energy at 200, 300 and 400 °C with each gas at 1 bar, in eV": {"rev-vdW-DF2": [-0.53, -2.19, -2.48, -2.77], "r²SCAN+rVV10": [-0.49, -2.15, -2.44, -2.73], "optB88-vdW": [-0.62, -2.29, -2.58, -2.87], "RPBE": [-0.92, -2.58, -2.88, -3.17]}, "agreement": "The functionals agree on the sign at 300 °C, where they differ by up to 0.44 eV, or 17% of its mean size."}}, "decomposition_in_the_gas": {"method": "Single points in Gaussian bases in our DFT code, on PBE0-D3(BJ) structures, for the single steps that a search with the learned potential OrbMol-v2 found likeliest. Saddles have transition-state theory's rates, and bonds that break without one a ceiling, from rejoining at every collision. The rates are for 10 Pa of the vapour in 100 Pa of N2, and are forward ones alone, so less is lost where the products rejoin. Surfaces, chains and routes of several steps aren't counted, and can be far faster. Against 5 measured rates of silanes' and aluminium alkyls' eliminations at high pressure, the rates were off by a mean factor of 18.1 in ωB97M-V, 19.8 in PBE0-D3(BJ) and 86.0 in r²SCAN-D4. As free-energy barriers, in ωB97M-V, 8 differences between them of over 0.2 eV (0.68 on average) were 29% off, and 100% had the right sign. So ωB97M-V missed our pass mark (tenfold, with differences under 50% off and 85% right in sign). No transition metal's rate was checked, nor the slowing at low pressure. These rates aren't in the simulation.", "IrF6": {"fastest_at_400_°C": "IrF6 → IrF5 + F", "log10 of a ceiling on the calculated channels' forward rate per second at 200, 300 and 400 °C": {"ωB97M-V": [-12.5, -7.4, -4.0], "PBE0-D3(BJ)": [-14.9, -9.2, -5.4], "r²SCAN-D4": [-21.1, -14.2, -9.4], "ωB97M(2)": [-13.8, -8.3, -4.7], "CCSD(T)": [-13.4, -8.0, -4.5]}}, "(CH3)3CNH2": {"fastest_at_400_°C": "(CH3)3CNH2 → CH3C(CH3)NH2 + CH3", "log10 of a ceiling on the calculated channels' forward rate per second at 200, 300 and 400 °C": {"ωB97M-V": [-17.9, -11.6, -7.0], "PBE0-D3(BJ)": [-16.1, -9.9, -5.6], "r²SCAN-D4": [-13.8, -7.9, -3.9], "ωB97M(2)": [-18.6, -12.3, -7.6], "CCSD(T)": [-18.3, -11.8, -7.1]}}}}, "simulated_growth": {"about": "Simulated every 25 °C. Growth is the metal's atoms a nm² in the last cycle, and counts from 0.15. It's unlimited, as in chemical vapour deposition, if it's over 30 or if a dose of the precursor by itself still deposits over a quarter as much after 200 to 1,900 s of it, on the shared steps, which lack any traps or routes that this cycle's add. That deposit may then still be changing, by tenfold or more. What one reactant deposits otherwise is named at about that share, and etching is a net loss of the metal. Such rates assume an endless supply of gas. Self-limited growth needn't be saturated, since the cycle may clear the residues that stop a reactant by itself. A window is where growth is self-limited, the metal's share of the deposit is within 9 at.% of the film's, the precursor doesn't go on depositing with its residues, and no foreign solid is named. One is named only if it's favoured at the end of every dose (in unlimited growth, of the precursor's), among the elements and the incomplete set of compounds, nearly all binary, that were calculated. The face also has to hold over one atom a nm² of each of its foreign elements, even if only in whole ligands, so a solid may be favoured within a window too. Of several, the one that gains most for each of its atoms is named, though another may be more stable. All four functionals put every checked deposition from a halide, a carbonyl or RuO4 too far uphill, by about half of its enthalpy's mean size, so a lack of growth, or etching, may be false even where they agree.", "doubt": "Up to 400 °C the film is etched as IrF4 in only some functionals (325 to 400 °C in RPBE), so that may be their error.", "rev-vdW-DF2": {"outcomes": {"50 to 250 °C": "no growth of Ir", "275 to 425 °C": "no growth of Ir, with solid IrF3 favoured", "450 to 500 °C": "no growth of Ir", "525 to 625 °C": "no growth of Ir, with solid C favoured", "650 °C": "etching, with solid C favoured"}, "°C": [100, 150, 200, 250, 300, 350, 400], "Ir in a cycle": [0, 0, 0, 0, 0, 0, 0], "Ir from the precursor alone": [0, 0, 0, 0, 0, 0, 0], "at_400_°C_where_the_cycles_give_no_growth": {"left_on_each_nm2": {"F*": 16}}}, "r²SCAN+rVV10": {"outcomes": {"50 to 425 °C": "no growth of Ir, with solid IrF3 favoured", "450 to 475 °C": "no growth of Ir", "500 to 650 °C": "no growth of Ir, with solid C favoured"}, "°C": [100, 150, 200, 250, 300, 350, 400], "Ir in a cycle": [0, 0, 0, 0, 0, 0, 0], "Ir from the precursor alone": [0, 0, 0, 0, 0, 0, 0], "at_400_°C_where_the_cycles_give_no_growth": {"left_on_each_nm2": {"F*": 16}}}, "optB88-vdW": {"outcomes": {"50 to 425 °C": "no growth of Ir, with solid IrF3 favoured", "450 to 475 °C": "no growth of Ir", "500 to 575 °C": "no growth of Ir, with solid C favoured", "600 to 650 °C": "etching, with solid C favoured"}, "°C": [100, 150, 200, 250, 300, 350, 400], "Ir in a cycle": [0, 0, 0, 0, 0, 0, 0], "Ir from the precursor alone": [0, 0, 0, 0, 0, 0, 0], "at_400_°C_where_the_cycles_give_no_growth": {"left_on_each_nm2": {"F*": 16}}}, "RPBE": {"outcomes": {"50 to 300 °C": "no growth of Ir", "325 to 350 °C": "etching", "375 to 650 °C": "etching, with solid C favoured"}, "°C": [100, 150, 200, 250, 300, 350, 400], "Ir in a cycle": [0, 0, 0, 0, 0, -3.2, -3.0], "Ir from the precursor alone": [0, 0, 0, 0, 0, -0.47, -4.4], "still_changing_in_the_last_cycle": "400 to 650 °C", "at_300_°C_where_the_cycles_give_no_growth": {"left_on_each_nm2": {"F*": 16}}}, "rev-vdW-DF2, if every adsorbate crowds every other": {"50 to 250 °C": "no growth of Ir", "275 to 425 °C": "no growth of Ir, with solid IrF3 favoured", "450 to 500 °C": "no growth of Ir", "525 to 600 °C": "no growth of Ir, with solid C favoured", "625 to 650 °C": "etching, with solid C favoured"}, "rev-vdW-DF2, if a metal atom can join or leave the film with one halogen, as at a kink": {"50 to 175 °C": "no growth of Ir", "200 to 350 °C": "no growth of Ir, with solid C favoured", "375 to 650 °C": "etching, with solid C favoured"}}, "one_simulated_cycle": {"about": "Cycle 16 of rev-vdW-DF2's simulation at 400 °C, on each nm². Only the largest amounts are given.", "doses": [{"dose": "IrF6", "gases_given_off_less_taken_up": {}, "left_after_its_purge": {"F*": 16}}, {"dose": "(CH3)3CNH2", "gases_given_off_less_taken_up": {}, "left_after_its_purge": {"F*": 16}}]}, "simulated_window_up_to_400_°C": {"rev-vdW-DF2": "none", "r²SCAN+rVV10": "none", "optB88-vdW": "none", "RPBE": "none", "agreement": "No functional has one.", "rev-vdW-DF2, if every adsorbate crowds every other": "none", "rev-vdW-DF2, if a metal atom can join or leave the film with one halogen, as at a kink": "none"}}